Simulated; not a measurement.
{"fragment": "TiF4", "formula": "TiF4", "covered_by": "I*, 8 in the cell, or 5.9 a nm²", "face": "C54-TiSi₂(111)", "about": "Part of a network of reactions for the thermal atomic layer deposition of TiSi2 on itself. The slab was cut from the crystal at rev-vdW-DF2's lattice (a = 4.805, b = 8.267, c = 8.541 Å), and is 6.9 Å thick, with its lowest 42% of atoms held and Si outermost. In rev-vdW-DF2 it had the lowest surface energy of 26 endings of 9 low-index faces that aren't polar, each in its smallest cell, at chemical potentials midway between those of the film's equilibria with its two neighbouring solids. In rev-vdW-DF2's tests of this slab with Cl, CO and an adatom, a finer k-mesh than the energies' moved an energy of adsorption by up to 0.01 eV (1.1%), a wider cell (where the site was the same) by 0.006 eV (0.5%), and more held layers by 0.04 eV (3.5%), where the percentages are of those energies' mean size. The film is taken to be this form of the crystal, though it may grow in another, or be amorphous.", "method": "Plane-wave PAW DFT in our DFT code. rev-vdW-DF2 made the structures and vibrations, from starts that learned potentials proposed, and r²SCAN+rVV10, optB88-vdW and RPBE are single points on those structures. optB88-vdW is close kin to rev-vdW-DF2, so their agreement shows little. RPBE has no dispersion, so it binds large fragments too weakly, to the slab and to each other. A star marks what is adsorbed. Energies are electronic, with no zero-point energy unless they say so. PET-MAD ran with D3 dispersion. The slab is Ti24Si48, with its lowest 30 atoms held, in a cell of 1.36 nm² by 27.5 Å, with a dipole correction. Its k-mesh is 2×2 shifted for structures and 3×3 for energies, which are extrapolated from a Gaussian smearing of 0.2 eV. Each energy had a search for lower electronic states. rev-vdW-DF2's also tested for a magnet, and the other methods have spin only where it found one. In a bond or a structure the slab's atoms are marked (s) and the layer's (l), and z is from the slab's highest atom under the layer alone. Atoms count as bonded within 1.22 times the sum of their covalent radii plus 0.1 Å, and hollows of different stacking aren't told apart. Wavenumbers are with the slab held still, so by the reduced mass the stretch of a bond to one of its atoms is too low, by up to about half where that atom is much the lighter. The layer is held still too, so the stretch of a heavy atom's bond to one of its light atoms can be several times too low. The layer's copies are spectators, and whatever the equation names is added to them. Every structure has that same count, which stay whole on the slab but are arranged anew, and its energy is taken against the layer alone, as its own search arranged it, which needn't be the lowest way. What is added can squeeze the spectators into the rest of a small cell, which can cost more than on a wide face at this coverage. Only a metal atom that is added, bare or in a complex, may bond to spectators, and not if one of its ligands is their like. Any other bond to one counts as another species, and so as another step. Whether such a layer would form, or last at a process's temperature, isn't tested here.", "the_layer_alone_in_rev-vdW-DF2": {"copies_by_their_bonds": {"I to 1 Si and 1 Ti": 6, "I to 1 Si": 2}}, "known_errors": ["Against 9 binding energies of H, O and small molecules on Ru, Rh and Ir, derived from measurements, the mean absolute error was 0.33 eV (29% of the mean size) in rev-vdW-DF2, 0.49 (43%) in r²SCAN+rVV10, 0.33 (29%) in optB88-vdW and 0.29 (25%) in RPBE. In rev-vdW-DF2, all of them were too strong. RPBE's error is mostly that of NH₃ and two alkanes, which it binds too weakly or not at all. In rev-vdW-DF2, 7 differences between them of over 0.2 eV (0.61 on average) were 25% off, and 100% had the right sign. So rev-vdW-DF2 missed our pass mark (0.2 eV and 25%, with differences under 50% off and 85% right in sign). Trends between faces are barely tested. No measured case had a halogen, a precursor or a large ligand, or was on Mo or a compound.", "In all 26 whole reactions that were checked against tabulated enthalpies (of metal halides, carbonyls and RuO₄), all four methods put the way from the gaseous precursor to the film too far uphill, by a mean 1.6 to 1.9 eV a molecule (47% to 57% of the mean size). Their spread doesn't show this error, and how it's shared among the steps is unknown.", "That check is of clean faces. Among spectators only two values were checked, water's binding among O on Ru and CO's barrier to burning among O on Rh (with 0.44 of a layer, against the measured 0.5), and the mean absolute error was 0.18 eV (20% of the mean size) in rev-vdW-DF2, 0.33 (37%) in r²SCAN+rVV10, 0.18 (21%) in optB88-vdW and 0.27 (30%) in RPBE. These are too few for a pass.", "A lower arrangement may exist. A fragment that is no step's reactant has seldom had such a start.", "Of 161 random states and tops on covered faces, a search twice as long from another seed found one lower by over 0.1 eV for 29 (18%), by 1.12 eV at most, and only a higher one for 25. It found one for 1 of the 2 that had none.", "In 14 random cases with no spin in the narrower cells, VASP's r²SCAN+rVV10 gave the saddles' heights over their two ends within 0.008 eV of this program's on average (1.0% of their mean size), and 0.04 eV at worst."], "search": "The learned potential PET-MAD relaxed 112 starts, and then 64 changes to the lowest. The starts brought the free molecule down onto the layer or into a hole in it, or took its poses from the clean face, so a lower form may lie behind a barrier. Another learned potential relaxed the lowest again. DFT relaxed 5 of the proposed structures.", "reaction": "TiF4(g) → TiF4*", "its_energy_eV": {"covered": {"rev-vdW-DF2": -0.28, "r²SCAN+rVV10": -0.3, "optB88-vdW": -0.41, "RPBE": 0.27, "range": "0.68 eV, 216% of their mean size (0.13 eV without RPBE)", "signs": "differ, but only by RPBE's"}, "clean": {"rev-vdW-DF2": -0.22, "r²SCAN+rVV10": -0.28, "optB88-vdW": -0.31, "RPBE": 0.09}}, "rise_from_the_clean_face_eV": {"rev-vdW-DF2": -0.05, "r²SCAN+rVV10": -0.02, "optB88-vdW": -0.1, "RPBE": 0.18, "range": "0.28 eV, of values near zero (0.08 eV without RPBE)", "signs": "differ, but only by RPBE's"}, "in_rev-vdW-DF2": {"bonded": "it lies clear of the slab", "bonded_on_the_clean_face": "no bond to the slab", "bonds_to_the_slab_Å": "none, and the nearest contact is 3.02 Å", "own_bonds_Å": {"Ti1–F2": 1.76, "Ti1–F3": 1.76, "Ti1–F4": 1.77, "Ti1–F5": 1.76}, "bader_charge_e": -0.06, "bader_charges_e": {"Ti1": 2.33, "F2": -0.59, "F3": -0.59, "F4": -0.63, "F5": -0.59}, "work_function_eV": {"the_layer_alone": 4.99, "with_it": 5.05}, "wavenumbers_cm-1": "12 17 18 33 35 47 183 183 199 204 209 672 752 765 767", "to_the_nearest_spectators_Å": ["F3–I(l) 4.04", "Ti1–I(l) 4.47", "Ti1–I(l) 4.50"], "structure_Å": "Ti1 0.00 0.00 3.95; F2 1.29 -1.13 4.32; F3 0.39 1.59 4.59; F4 -0.22 0.12 2.20; F5 -1.50 -0.55 4.67; I(l) 2.89 3.90 2.42; I(l) 0.86 -3.58 1.42; I(l) 3.69 0.24 1.38"}, "run_times": ["a search for a fragment's layers with the learned potential PET-MAD (90 atoms): 1,979 s on 16 vCPUs (AMD EPYC).", "anneals by molecular dynamics, and relaxations with a learned potential, and not DFT (80 atoms): 102 s on one shared H100.", "relaxations with a learned potential, and not DFT, 2 runs (80 to 85 atoms): 1 s each on one shared H100.", "rev-vdW-DF2 relaxation of a slab in our DFT code, 10 runs (80 to 85 atoms): 59 to 424 s each on 16 vCPUs (AMD EPYC, Intel Xeon).", "rev-vdW-DF2 single point on a slab in our DFT code, with a search for lower electronic states, 4 runs (80 to 85 atoms): 53 to 806 s each on 16 vCPUs (AMD EPYC, Intel Xeon).", "a search for a fragment's poses with the learned potential PET-MAD (77 atoms): 399 s on 16 vCPUs (AMD EPYC).", "a search for a fragment's poses among spectators with the learned potential PET-MAD (85 atoms): 524 s on 16 vCPUs (AMD EPYC).", "r²SCAN+rVV10 single point on a slab in our DFT code, with a search for lower electronic states, 2 runs (80 to 85 atoms): 117 to 187 s each on 16 vCPUs (AMD EPYC).", "optB88-vdW single point on a slab in our DFT code, with a search for lower electronic states, 2 runs (80 to 85 atoms): 110 to 125 s each on 16 vCPUs (Intel Xeon).", "RPBE single point on a slab in our DFT code, with a search for lower electronic states, 2 runs (80 to 85 atoms): 54 to 68 s each on 16 vCPUs (AMD EPYC, Intel Xeon).", "rev-vdW-DF2 force constants of an adsorbate by finite differences in our DFT code (85 atoms): 596 s on 16 vCPUs (AMD EPYC)."]}